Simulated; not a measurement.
{"series": "Core levels after adsorption of SiMe2(NMe2)2 on hydroxylated crystalline oxides", "what_changes": "the oxide", "about": "These values are gathered from the members' own records, and the series may have further members that aren't given here. A pair of members is compared in the methods that have both. The methods disagree on it if two put it in opposite orders, each by more than any stated margin, and it's otherwise too close to tell if one is within that margin. Signs are counted likewise. A percentage is null where the mean size is within the margin. Agreement between methods doesn't show that they're right.", "quantities": [{"quantity": "Si 2p3/2 binding energy from the clean face's vacuum level, in eV", "methods_and_checks": ["Plane-wave PAW DFT in VASP 6.6.1, as the difference of total energies with and without a core hole, corrected on a surface for the hole's periodic images. Each functional takes the same structure, which r²SCAN+rVV10 in our DFT code relaxed, mostly from a learned potential's proposal. Each element's binding energies are tied to one measured line, so the functionals' agreement on their size shows little, and it's their changes between members that test them. The runs have a frozen core, and on our test molecules r²SCAN's 2p shifts of Al, Si, P and S were on average 6 to 7% larger than all-electron PySCF's, by up to 0.6 eV, and some metals' were off by as large a share or more. A small shift whose initial- and final-state parts nearly cancel can be off by a larger one. A member with unlike atoms of an element gives the sort that its note names. Unless the quantity names an element, that atom can be of another element from one member to the next, as the one that binds comes first. Outside metals each face has its own zero, its vacuum level, so a change of binding energy between faces includes that of their potentials, and spectra wouldn't show it as it stands. Members can differ in their site and coverage, and their own records have the known errors."], "members": [{"member": "hydroxylated α-Al₂O₃(0001), with 15.3 bridging OH per nm²", "note": "2p3/2 of Si in SiMe2(NMe2)2 (which has no bond to the surface), bonded to 2 N and 2 C; its sort is unchecked against measurements", "r²SCAN": 105.56, "HSE06": 105.58, "PBEsol": 105.51}, {"member": "α-cristobalite SiO₂(101) with 4.9 single silanols per nm²", "note": "2p3/2 of Si in SiMe2(NMe2)2 (which has no bond to the surface), bonded to 2 N and 2 C; its sort is unchecked against measurements", "r²SCAN": 106.47, "HSE06": 106.5, "PBEsol": 106.4}, {"member": "hydroxylated anatase TiO₂(001), with 4.7 terminal OH per nm²", "note": "2p3/2 of Si in SiMe2(NMe2)2, bonded to 2 N and 2 C; its sort is unchecked against measurements", "r²SCAN": 106.13, "HSE06": 106.19, "PBEsol": 106.04}, {"member": "hydroxylated wurtzite ZnO(0001), with 5.6 bridging OH per nm²", "note": "2p3/2 of Si in SiMe2(NMe2)2, bonded to 2 N and 2 C, and to O of the surface; its own record has a doubt; its sort is unchecked against measurements", "r²SCAN": 104.57, "HSE06": 104.6, "PBEsol": 104.49}, {"member": "hydroxylated monoclinic ZrO₂(-111), with 4.5 bridging OH per nm²", "note": "2p3/2 of Si in SiMe2(NMe2)2, bonded to 2 N and 2 C; its sort is unchecked against measurements", "r²SCAN": 106.34, "HSE06": 106.4, "PBEsol": 106.28}, {"member": "hydroxylated monoclinic HfO₂(-111), with 2.3 terminal OH and 2.3 bridging OH per nm²", "note": "2p3/2 of Si in SiMe2(NMe2)2, bonded to 2 N and 2 C; its sort is unchecked against measurements", "r²SCAN": 106.26, "HSE06": 106.3, "PBEsol": 106.18}], "agreement": {"margin": 0.1, "all methods": {"on_each_member's_sign": {"agree": 6, "disagree": 0}, "on_each_pair's_order": {"agree": 13, "disagree": 0, "too_close_to_tell": 2}}, "HSE06 against r²SCAN": {"on_each_member's_sign": {"agree": 6, "disagree": 0}, "on_each_pair's_order": {"agree": 13, "disagree": 0, "too_close_to_tell": 2}, "mean_difference": 0.04, "mean_absolute_difference_as_percent_of_the_mean_size": 0.0, "mean_absolute_difference_in_changes_between_members_as_percent_of_their_mean_size": 2.5}, "PBEsol against r²SCAN": {"on_each_member's_sign": {"agree": 6, "disagree": 0}, "on_each_pair's_order": {"agree": 14, "disagree": 0, "too_close_to_tell": 1}, "mean_difference": -0.0717, "mean_absolute_difference_as_percent_of_the_mean_size": 0.1, "mean_absolute_difference_in_changes_between_members_as_percent_of_their_mean_size": 2.3}}}, {"quantity": "shift from free SiMe2(NMe2)2's Si bonded to 2 N and 2 C, in eV", "methods_and_checks": ["Plane-wave PAW DFT in VASP 6.6.1, as the difference of total energies with and without a core hole, corrected on a surface for the hole's periodic images. Each functional takes the same structure, which r²SCAN+rVV10 in our DFT code relaxed, mostly from a learned potential's proposal. Each element's binding energies are tied to one measured line, so the functionals' agreement on their size shows little, and it's their changes between members that test them. The runs have a frozen core, and on our test molecules r²SCAN's 2p shifts of Al, Si, P and S were on average 6 to 7% larger than all-electron PySCF's, by up to 0.6 eV, and some metals' were off by as large a share or more. A small shift whose initial- and final-state parts nearly cancel can be off by a larger one. A member with unlike atoms of an element gives the sort that its note names. Unless the quantity names an element, that atom can be of another element from one member to the next, as the one that binds comes first. Outside metals each face has its own zero, its vacuum level, so a change of binding energy between faces includes that of their potentials, and spectra wouldn't show it as it stands. Members can differ in their site and coverage, and their own records have the known errors."], "members": [{"member": "hydroxylated α-Al₂O₃(0001), with 15.3 bridging OH per nm²", "note": "2p3/2 of Si in SiMe2(NMe2)2 (which has no bond to the surface), bonded to 2 N and 2 C; counted from free SiMe2(NMe2)2's Si bonded to 2 N and 2 C; its sort is unchecked against measurements", "r²SCAN": -0.38, "HSE06": -0.39, "PBEsol": -0.4}, {"member": "α-cristobalite SiO₂(101) with 4.9 single silanols per nm²", "note": "2p3/2 of Si in SiMe2(NMe2)2 (which has no bond to the surface), bonded to 2 N and 2 C; counted from free SiMe2(NMe2)2's Si bonded to 2 N and 2 C; its sort is unchecked against measurements", "r²SCAN": 0.53, "HSE06": 0.53, "PBEsol": 0.5}, {"member": "hydroxylated anatase TiO₂(001), with 4.7 terminal OH per nm²", "note": "2p3/2 of Si in SiMe2(NMe2)2, bonded to 2 N and 2 C; counted from free SiMe2(NMe2)2's Si bonded to 2 N and 2 C; its sort is unchecked against measurements", "r²SCAN": 0.19, "HSE06": 0.22, "PBEsol": 0.13}, {"member": "hydroxylated wurtzite ZnO(0001), with 5.6 bridging OH per nm²", "note": "2p3/2 of Si in SiMe2(NMe2)2, bonded to 2 N and 2 C, and to O of the surface; counted from free SiMe2(NMe2)2's Si bonded to 2 N and 2 C; its own record has a doubt; its sort is unchecked against measurements", "r²SCAN": -1.37, "HSE06": -1.37, "PBEsol": -1.42}, {"member": "hydroxylated monoclinic ZrO₂(-111), with 4.5 bridging OH per nm²", "note": "2p3/2 of Si in SiMe2(NMe2)2, bonded to 2 N and 2 C; counted from free SiMe2(NMe2)2's Si bonded to 2 N and 2 C; its sort is unchecked against measurements", "r²SCAN": 0.4, "HSE06": 0.43, "PBEsol": 0.37}, {"member": "hydroxylated monoclinic HfO₂(-111), with 2.3 terminal OH and 2.3 bridging OH per nm²", "note": "2p3/2 of Si in SiMe2(NMe2)2, bonded to 2 N and 2 C; counted from free SiMe2(NMe2)2's Si bonded to 2 N and 2 C; its sort is unchecked against measurements", "r²SCAN": 0.32, "HSE06": 0.33, "PBEsol": 0.28}], "agreement": {"margin": 0.1, "all methods": {"on_each_member's_sign": {"agree": 6, "disagree": 0}, "on_each_pair's_order": {"agree": 13, "disagree": 0, "too_close_to_tell": 2}}, "HSE06 against r²SCAN": {"on_each_member's_sign": {"agree": 6, "disagree": 0}, "on_each_pair's_order": {"agree": 13, "disagree": 0, "too_close_to_tell": 2}, "mean_difference": 0.01, "mean_absolute_difference_as_percent_of_the_mean_size": 2.5, "mean_absolute_difference_in_changes_between_members_as_percent_of_their_mean_size": 2.5}, "PBEsol against r²SCAN": {"on_each_member's_sign": {"agree": 6, "disagree": 0}, "on_each_pair's_order": {"agree": 14, "disagree": 0, "too_close_to_tell": 1}, "mean_difference": -0.0383, "mean_absolute_difference_as_percent_of_the_mean_size": 7.2, "mean_absolute_difference_in_changes_between_members_as_percent_of_their_mean_size": 2.3}}}, {"quantity": "N 1s binding energy from the clean face's vacuum level, in eV", "methods_and_checks": ["Plane-wave PAW DFT in VASP 6.6.1, as the difference of total energies with and without a core hole, corrected on a surface for the hole's periodic images. Each functional takes the same structure, which r²SCAN+rVV10 in our DFT code relaxed, mostly from a learned potential's proposal. Each element's binding energies are tied to one measured line, so the functionals' agreement on their size shows little, and it's their changes between members that test them. The runs have a frozen core, and on our test molecules r²SCAN's 2p shifts of Al, Si, P and S were on average 6 to 7% larger than all-electron PySCF's, by up to 0.6 eV, and some metals' were off by as large a share or more. A small shift whose initial- and final-state parts nearly cancel can be off by a larger one. A member with unlike atoms of an element gives the sort that its note names. Unless the quantity names an element, that atom can be of another element from one member to the next, as the one that binds comes first. Outside metals each face has its own zero, its vacuum level, so a change of binding energy between faces includes that of their potentials, and spectra wouldn't show it as it stands. Members can differ in their site and coverage, and their own records have the known errors."], "members": [{"member": "hydroxylated α-Al₂O₃(0001), with 15.3 bridging OH per nm²", "note": "1s of N in SiMe2(NMe2)2 (which has no bond to the surface), bonded to 2 C and Si; its sort is unchecked against measurements", "r²SCAN": 403.21, "HSE06": 403.24, "PBEsol": 403.34}, {"member": "α-cristobalite SiO₂(101) with 4.9 single silanols per nm²", "note": "1s of N in SiMe2(NMe2)2 (which has no bond to the surface), bonded to 2 C and Si; the mean of 1 at 403.93 and 1 at 404.42 in r²SCAN; its sort is unchecked against measurements", "r²SCAN": 404.18, "HSE06": 404.21, "PBEsol": 404.29}, {"member": "hydroxylated anatase TiO₂(001), with 4.7 terminal OH per nm²", "note": "1s of N in SiMe2(NMe2)2, bonded to 2 C and Si, and to Ti of the surface; its sort is unchecked against measurements", "r²SCAN": 404.03, "HSE06": 404.14, "PBEsol": 404.11}, {"member": "hydroxylated wurtzite ZnO(0001), with 5.6 bridging OH per nm²", "note": "1s of N in SiMe2(NMe2)2, bonded to 2 C and Si, and to Zn of the surface; its own record has a doubt; its sort is unchecked against measurements", "r²SCAN": 402.3, "HSE06": 402.33, "PBEsol": 402.44}, {"member": "hydroxylated monoclinic ZrO₂(-111), with 4.5 bridging OH per nm²", "note": "1s of N in SiMe2(NMe2)2, bonded to 2 C and Si, and to Zr of the surface; its sort is unchecked against measurements", "r²SCAN": 403.9, "HSE06": 403.98, "PBEsol": 404.02}, {"member": "hydroxylated monoclinic HfO₂(-111), with 2.3 terminal OH and 2.3 bridging OH per nm²", "note": "1s of N in SiMe2(NMe2)2, bonded to 2 C and Si, and to Hf of the surface; its sort is unchecked against measurements", "r²SCAN": 404.07, "HSE06": 404.15, "PBEsol": 404.17}], "agreement": {"margin": 0.1, "all methods": {"on_each_member's_sign": {"agree": 6, "disagree": 0}, "on_each_pair's_order": {"agree": 11, "disagree": 0, "too_close_to_tell": 4}}, "HSE06 against r²SCAN": {"on_each_member's_sign": {"agree": 6, "disagree": 0}, "on_each_pair's_order": {"agree": 12, "disagree": 0, "too_close_to_tell": 3}, "mean_difference": 0.06, "mean_absolute_difference_as_percent_of_the_mean_size": 0.0, "mean_absolute_difference_in_changes_between_members_as_percent_of_their_mean_size": 5.0}, "PBEsol against r²SCAN": {"on_each_member's_sign": {"agree": 6, "disagree": 0}, "on_each_pair's_order": {"agree": 13, "disagree": 0, "too_close_to_tell": 2}, "mean_difference": 0.113, "mean_absolute_difference_as_percent_of_the_mean_size": 0.0, "mean_absolute_difference_in_changes_between_members_as_percent_of_their_mean_size": 3.3}}}, {"quantity": "shift from free SiMe2(NMe2)2's N bonded to 2 C and Si, in eV", "methods_and_checks": ["Plane-wave PAW DFT in VASP 6.6.1, as the difference of total energies with and without a core hole, corrected on a surface for the hole's periodic images. Each functional takes the same structure, which r²SCAN+rVV10 in our DFT code relaxed, mostly from a learned potential's proposal. Each element's binding energies are tied to one measured line, so the functionals' agreement on their size shows little, and it's their changes between members that test them. The runs have a frozen core, and on our test molecules r²SCAN's 2p shifts of Al, Si, P and S were on average 6 to 7% larger than all-electron PySCF's, by up to 0.6 eV, and some metals' were off by as large a share or more. A small shift whose initial- and final-state parts nearly cancel can be off by a larger one. A member with unlike atoms of an element gives the sort that its note names. Unless the quantity names an element, that atom can be of another element from one member to the next, as the one that binds comes first. Outside metals each face has its own zero, its vacuum level, so a change of binding energy between faces includes that of their potentials, and spectra wouldn't show it as it stands. Members can differ in their site and coverage, and their own records have the known errors."], "members": [{"member": "hydroxylated α-Al₂O₃(0001), with 15.3 bridging OH per nm²", "note": "1s of N in SiMe2(NMe2)2 (which has no bond to the surface), bonded to 2 C and Si; counted from free SiMe2(NMe2)2's N bonded to 2 C and Si; its sort is unchecked against measurements", "r²SCAN": -0.44, "HSE06": -0.44, "PBEsol": -0.47}, {"member": "α-cristobalite SiO₂(101) with 4.9 single silanols per nm²", "note": "1s of N in SiMe2(NMe2)2 (which has no bond to the surface), bonded to 2 C and Si; the mean of 1 at 0.28 and 1 at 0.77 in r²SCAN; counted from free SiMe2(NMe2)2's N bonded to 2 C and Si; its sort is unchecked against measurements", "r²SCAN": 0.52, "HSE06": 0.53, "PBEsol": 0.48}, {"member": "hydroxylated anatase TiO₂(001), with 4.7 terminal OH per nm²", "note": "1s of N in SiMe2(NMe2)2, bonded to 2 C and Si, and to Ti of the surface; counted from free SiMe2(NMe2)2's N bonded to 2 C and Si; its sort is unchecked against measurements", "r²SCAN": 0.38, "HSE06": 0.46, "PBEsol": 0.3}, {"member": "hydroxylated wurtzite ZnO(0001), with 5.6 bridging OH per nm²", "note": "1s of N in SiMe2(NMe2)2, bonded to 2 C and Si, and to Zn of the surface; counted from free SiMe2(NMe2)2's N bonded to 2 C and Si; its own record has a doubt; its sort is unchecked against measurements", "r²SCAN": -1.35, "HSE06": -1.35, "PBEsol": -1.37}, {"member": "hydroxylated monoclinic ZrO₂(-111), with 4.5 bridging OH per nm²", "note": "1s of N in SiMe2(NMe2)2, bonded to 2 C and Si, and to Zr of the surface; counted from free SiMe2(NMe2)2's N bonded to 2 C and Si; its sort is unchecked against measurements", "r²SCAN": 0.24, "HSE06": 0.3, "PBEsol": 0.2}, {"member": "hydroxylated monoclinic HfO₂(-111), with 2.3 terminal OH and 2.3 bridging OH per nm²", "note": "1s of N in SiMe2(NMe2)2, bonded to 2 C and Si, and to Hf of the surface; counted from free SiMe2(NMe2)2's N bonded to 2 C and Si; its sort is unchecked against measurements", "r²SCAN": 0.42, "HSE06": 0.47, "PBEsol": 0.36}], "agreement": {"margin": 0.1, "all methods": {"on_each_member's_sign": {"agree": 6, "disagree": 0}, "on_each_pair's_order": {"agree": 11, "disagree": 0, "too_close_to_tell": 4}}, "HSE06 against r²SCAN": {"on_each_member's_sign": {"agree": 6, "disagree": 0}, "on_each_pair's_order": {"agree": 12, "disagree": 0, "too_close_to_tell": 3}, "mean_difference": 0.0333, "mean_absolute_difference_as_percent_of_the_mean_size": 6.0, "mean_absolute_difference_in_changes_between_members_as_percent_of_their_mean_size": 5.1}, "PBEsol against r²SCAN": {"on_each_member's_sign": {"agree": 6, "disagree": 0}, "on_each_pair's_order": {"agree": 12, "disagree": 0, "too_close_to_tell": 3}, "mean_difference": -0.045, "mean_absolute_difference_as_percent_of_the_mean_size": 8.1, "mean_absolute_difference_in_changes_between_members_as_percent_of_their_mean_size": 3.2}}}, {"quantity": "C 1s binding energy from the clean face's vacuum level, in eV", "methods_and_checks": ["Plane-wave PAW DFT in VASP 6.6.1, as the difference of total energies with and without a core hole, corrected on a surface for the hole's periodic images. Each functional takes the same structure, which r²SCAN+rVV10 in our DFT code relaxed, mostly from a learned potential's proposal. Each element's binding energies are tied to one measured line, so the functionals' agreement on their size shows little, and it's their changes between members that test them. The runs have a frozen core, and on our test molecules r²SCAN's 2p shifts of Al, Si, P and S were on average 6 to 7% larger than all-electron PySCF's, by up to 0.6 eV, and some metals' were off by as large a share or more. A small shift whose initial- and final-state parts nearly cancel can be off by a larger one. A member with unlike atoms of an element gives the sort that its note names. Unless the quantity names an element, that atom can be of another element from one member to the next, as the one that binds comes first. Outside metals each face has its own zero, its vacuum level, so a change of binding energy between faces includes that of their potentials, and spectra wouldn't show it as it stands. Members can differ in their site and coverage, and their own records have the known errors."], "members": [{"member": "hydroxylated α-Al₂O₃(0001), with 15.3 bridging OH per nm²", "note": "1s of C in SiMe2(NMe2)2 (which has no bond to the surface), bonded to 3 H and N; its sort is unchecked against measurements", "r²SCAN": 290.25, "HSE06": 290.27, "PBEsol": 290.2}, {"member": "α-cristobalite SiO₂(101) with 4.9 single silanols per nm²", "note": "1s of C in SiMe2(NMe2)2 (which has no bond to the surface), bonded to 3 H and N; its sort is unchecked against measurements", "r²SCAN": 291.12, "HSE06": 291.13, "PBEsol": 291.06}, {"member": "hydroxylated anatase TiO₂(001), with 4.7 terminal OH per nm²", "note": "1s of C in SiMe2(NMe2)2, bonded to 3 H and N; its sort is unchecked against measurements", "r²SCAN": 290.51, "HSE06": 290.57, "PBEsol": 290.43}, {"member": "hydroxylated wurtzite ZnO(0001), with 5.6 bridging OH per nm²", "note": "1s of C in SiMe2(NMe2)2, bonded to 3 H and N; its own record has a doubt; its sort is unchecked against measurements", "r²SCAN": 288.98, "HSE06": 288.99, "PBEsol": 288.91}, {"member": "hydroxylated monoclinic ZrO₂(-111), with 4.5 bridging OH per nm²", "note": "1s of C in SiMe2(NMe2)2, bonded to 3 H and N; its sort is unchecked against measurements", "r²SCAN": 290.38, "HSE06": 290.41, "PBEsol": 290.33}, {"member": "hydroxylated monoclinic HfO₂(-111), with 2.3 terminal OH and 2.3 bridging OH per nm²", "note": "1s of C in SiMe2(NMe2)2, bonded to 3 H and N; its sort is unchecked against measurements", "r²SCAN": 290.55, "HSE06": 290.59, "PBEsol": 290.48}], "agreement": {"margin": 0.1, "all methods": {"on_each_member's_sign": {"agree": 6, "disagree": 0}, "on_each_pair's_order": {"agree": 13, "disagree": 0, "too_close_to_tell": 2}}, "HSE06 against r²SCAN": {"on_each_member's_sign": {"agree": 6, "disagree": 0}, "on_each_pair's_order": {"agree": 14, "disagree": 0, "too_close_to_tell": 1}, "mean_difference": 0.0283, "mean_absolute_difference_as_percent_of_the_mean_size": 0.0, "mean_absolute_difference_in_changes_between_members_as_percent_of_their_mean_size": 3.0}, "PBEsol against r²SCAN": {"on_each_member's_sign": {"agree": 6, "disagree": 0}, "on_each_pair's_order": {"agree": 13, "disagree": 0, "too_close_to_tell": 2}, "mean_difference": -0.0633, "mean_absolute_difference_as_percent_of_the_mean_size": 0.0, "mean_absolute_difference_in_changes_between_members_as_percent_of_their_mean_size": 1.9}}}, {"quantity": "shift from free SiMe2(NMe2)2's C bonded to 3 H and N, in eV", "methods_and_checks": ["Plane-wave PAW DFT in VASP 6.6.1, as the difference of total energies with and without a core hole, corrected on a surface for the hole's periodic images. Each functional takes the same structure, which r²SCAN+rVV10 in our DFT code relaxed, mostly from a learned potential's proposal. Each element's binding energies are tied to one measured line, so the functionals' agreement on their size shows little, and it's their changes between members that test them. The runs have a frozen core, and on our test molecules r²SCAN's 2p shifts of Al, Si, P and S were on average 6 to 7% larger than all-electron PySCF's, by up to 0.6 eV, and some metals' were off by as large a share or more. A small shift whose initial- and final-state parts nearly cancel can be off by a larger one. A member with unlike atoms of an element gives the sort that its note names. Unless the quantity names an element, that atom can be of another element from one member to the next, as the one that binds comes first. Outside metals each face has its own zero, its vacuum level, so a change of binding energy between faces includes that of their potentials, and spectra wouldn't show it as it stands. Members can differ in their site and coverage, and their own records have the known errors."], "members": [{"member": "hydroxylated α-Al₂O₃(0001), with 15.3 bridging OH per nm²", "note": "1s of C in SiMe2(NMe2)2 (which has no bond to the surface), bonded to 3 H and N; counted from free SiMe2(NMe2)2's C bonded to 3 H and N; its sort is unchecked against measurements", "r²SCAN": -0.78, "HSE06": -0.78, "PBEsol": -0.82}, {"member": "α-cristobalite SiO₂(101) with 4.9 single silanols per nm²", "note": "1s of C in SiMe2(NMe2)2 (which has no bond to the surface), bonded to 3 H and N; counted from free SiMe2(NMe2)2's C bonded to 3 H and N; its sort is unchecked against measurements", "r²SCAN": 0.08, "HSE06": 0.08, "PBEsol": 0.04}, {"member": "hydroxylated anatase TiO₂(001), with 4.7 terminal OH per nm²", "note": "1s of C in SiMe2(NMe2)2, bonded to 3 H and N; counted from free SiMe2(NMe2)2's C bonded to 3 H and N; its sort is unchecked against measurements", "r²SCAN": -0.52, "HSE06": -0.48, "PBEsol": -0.59}, {"member": "hydroxylated wurtzite ZnO(0001), with 5.6 bridging OH per nm²", "note": "1s of C in SiMe2(NMe2)2, bonded to 3 H and N; counted from free SiMe2(NMe2)2's C bonded to 3 H and N; its own record has a doubt; its sort is unchecked against measurements", "r²SCAN": -2.06, "HSE06": -2.06, "PBEsol": -2.11}, {"member": "hydroxylated monoclinic ZrO₂(-111), with 4.5 bridging OH per nm²", "note": "1s of C in SiMe2(NMe2)2, bonded to 3 H and N; counted from free SiMe2(NMe2)2's C bonded to 3 H and N; its sort is unchecked against measurements", "r²SCAN": -0.66, "HSE06": -0.64, "PBEsol": -0.69}, {"member": "hydroxylated monoclinic HfO₂(-111), with 2.3 terminal OH and 2.3 bridging OH per nm²", "note": "1s of C in SiMe2(NMe2)2, bonded to 3 H and N; counted from free SiMe2(NMe2)2's C bonded to 3 H and N; its sort is unchecked against measurements", "r²SCAN": -0.49, "HSE06": -0.46, "PBEsol": -0.53}], "agreement": {"margin": 0.1, "all methods": {"on_each_member's_sign": {"agree": 5, "disagree": 0, "too_close_to_tell": 1}, "on_each_pair's_order": {"agree": 13, "disagree": 0, "too_close_to_tell": 2}}, "HSE06 against r²SCAN": {"on_each_member's_sign": {"agree": 5, "disagree": 0, "too_close_to_tell": 1}, "on_each_pair's_order": {"agree": 14, "disagree": 0, "too_close_to_tell": 1}, "mean_difference": 0.015, "mean_absolute_difference_as_percent_of_the_mean_size": 2.0, "mean_absolute_difference_in_changes_between_members_as_percent_of_their_mean_size": 2.6}, "PBEsol against r²SCAN": {"on_each_member's_sign": {"agree": 5, "disagree": 0, "too_close_to_tell": 1}, "on_each_pair's_order": {"agree": 13, "disagree": 0, "too_close_to_tell": 2}, "mean_difference": -0.045, "mean_absolute_difference_as_percent_of_the_mean_size": 5.9, "mean_absolute_difference_in_changes_between_members_as_percent_of_their_mean_size": 2.0}}}, {"quantity": "shift from free SiMe2(NMe2)2's C bonded to 3 H and Si, in eV", "methods_and_checks": ["Plane-wave PAW DFT in VASP 6.6.1, as the difference of total energies with and without a core hole, corrected on a surface for the hole's periodic images. Each functional takes the same structure, which r²SCAN+rVV10 in our DFT code relaxed, mostly from a learned potential's proposal. Each element's binding energies are tied to one measured line, so the functionals' agreement on their size shows little, and it's their changes between members that test them. The runs have a frozen core, and on our test molecules r²SCAN's 2p shifts of Al, Si, P and S were on average 6 to 7% larger than all-electron PySCF's, by up to 0.6 eV, and some metals' were off by as large a share or more. A small shift whose initial- and final-state parts nearly cancel can be off by a larger one. A member with unlike atoms of an element gives the sort that its note names. Unless the quantity names an element, that atom can be of another element from one member to the next, as the one that binds comes first. Outside metals each face has its own zero, its vacuum level, so a change of binding energy between faces includes that of their potentials, and spectra wouldn't show it as it stands. Members can differ in their site and coverage, and their own records have the known errors."], "members": [{"member": "hydroxylated α-Al₂O₃(0001), with 15.3 bridging OH per nm²", "note": "1s of C in SiMe2(NMe2)2 (which has no bond to the surface), bonded to 3 H and Si; counted from free SiMe2(NMe2)2's C bonded to 3 H and Si; its sort is unchecked against measurements", "r²SCAN": -0.65, "HSE06": -0.64, "PBEsol": -0.68}, {"member": "α-cristobalite SiO₂(101) with 4.9 single silanols per nm²", "note": "1s of C in SiMe2(NMe2)2 (which has no bond to the surface), bonded to 3 H and Si; counted from free SiMe2(NMe2)2's C bonded to 3 H and Si; its sort is unchecked against measurements", "r²SCAN": 0.46, "HSE06": 0.46, "PBEsol": 0.43}, {"member": "hydroxylated anatase TiO₂(001), with 4.7 terminal OH per nm²", "note": "1s of C in SiMe2(NMe2)2, bonded to 3 H and Si; counted from free SiMe2(NMe2)2's C bonded to 3 H and Si; its sort is unchecked against measurements", "r²SCAN": -0.38, "HSE06": -0.35, "PBEsol": -0.43}, {"member": "hydroxylated wurtzite ZnO(0001), with 5.6 bridging OH per nm²", "note": "1s of C in SiMe2(NMe2)2, bonded to 3 H and Si; counted from free SiMe2(NMe2)2's C bonded to 3 H and Si; its own record has a doubt; its sort is unchecked against measurements", "r²SCAN": -2.64, "HSE06": -2.66, "PBEsol": -2.6}, {"member": "hydroxylated monoclinic ZrO₂(-111), with 4.5 bridging OH per nm²", "note": "1s of C in SiMe2(NMe2)2, bonded to 3 H and Si; counted from free SiMe2(NMe2)2's C bonded to 3 H and Si; its sort is unchecked against measurements", "r²SCAN": 0.06, "HSE06": 0.08, "PBEsol": 0.03}, {"member": "hydroxylated monoclinic HfO₂(-111), with 2.3 terminal OH and 2.3 bridging OH per nm²", "note": "1s of C in SiMe2(NMe2)2, bonded to 3 H and Si; counted from free SiMe2(NMe2)2's C bonded to 3 H and Si; its sort is unchecked against measurements", "r²SCAN": -0.15, "HSE06": -0.13, "PBEsol": -0.19}], "agreement": {"margin": 0.1, "all methods": {"on_each_member's_sign": {"agree": 5, "disagree": 0, "too_close_to_tell": 1}, "on_each_pair's_order": {"agree": 15, "disagree": 0}}, "HSE06 against r²SCAN": {"on_each_member's_sign": {"agree": 5, "disagree": 0, "too_close_to_tell": 1}, "on_each_pair's_order": {"agree": 15, "disagree": 0}, "mean_difference": 0.01, "mean_absolute_difference_as_percent_of_the_mean_size": 2.3, "mean_absolute_difference_in_changes_between_members_as_percent_of_their_mean_size": 1.8}, "PBEsol against r²SCAN": {"on_each_member's_sign": {"agree": 5, "disagree": 0, "too_close_to_tell": 1}, "on_each_pair's_order": {"agree": 15, "disagree": 0}, "mean_difference": -0.0233, "mean_absolute_difference_as_percent_of_the_mean_size": 5.1, "mean_absolute_difference_in_changes_between_members_as_percent_of_their_mean_size": 2.7}}}, {"quantity": "shift from the substrate's own line, of a surface atom that the species has changed, in eV", "methods_and_checks": ["Plane-wave PAW DFT in VASP 6.6.1, as the difference of total energies with and without a core hole, corrected on a surface for the hole's periodic images. Each functional takes the same structure, which r²SCAN+rVV10 in our DFT code relaxed, mostly from a learned potential's proposal. Each element's binding energies are tied to one measured line, so the functionals' agreement on their size shows little, and it's their changes between members that test them. The runs have a frozen core, and on our test molecules r²SCAN's 2p shifts of Al, Si, P and S were on average 6 to 7% larger than all-electron PySCF's, by up to 0.6 eV, and some metals' were off by as large a share or more. A small shift whose initial- and final-state parts nearly cancel can be off by a larger one. A member with unlike atoms of an element gives the sort that its note names. Unless the quantity names an element, that atom can be of another element from one member to the next, as the one that binds comes first. Outside metals each face has its own zero, its vacuum level, so a change of binding energy between faces includes that of their potentials, and spectra wouldn't show it as it stands. Members can differ in their site and coverage, and their own records have the known errors."], "members": [{"member": "hydroxylated anatase TiO₂(001), with 4.7 terminal OH per nm²", "note": "2p3/2 of surface Ti bonded to 5 O, and to N of the species; its own record has a doubt; its sort is unchecked against measurements. Its energy was slow to settle, probably as electrons drifted into a level that the hole pulls down, so every functional's value may include some or all of that transfer.", "HSE06": -0.25, "PBEsol": -0.14}, {"member": "hydroxylated wurtzite ZnO(0001), with 5.6 bridging OH per nm²", "note": "2p3/2 of surface Zn bonded to 3 O, and to N of the species; its own record has a doubt; its sort is unchecked against measurements. Its polar slab has a field that, by a PBEsol test of one ending, lowers the top's lines against the substrate's own by roughly 0.2 eV, which can be most of a shift.", "r²SCAN": 0.21, "HSE06": 0.24, "PBEsol": 0.14}, {"member": "hydroxylated monoclinic ZrO₂(-111), with 4.5 bridging OH per nm²", "note": "3d5/2 of surface Zr bonded to 6 O, and to N of the species; the mean of 1 at -0.15 and 1 at 0.22 in r²SCAN; its sort is unchecked against measurements", "r²SCAN": 0.04, "HSE06": 0.06, "PBEsol": 0.03}, {"member": "hydroxylated monoclinic HfO₂(-111), with 2.3 terminal OH and 2.3 bridging OH per nm²", "note": "4f7/2 of surface Hf bonded to 6 O, and to N of the species; its sort is unchecked against measurements", "r²SCAN": 0.24, "HSE06": 0.27, "PBEsol": 0.21}]}]}